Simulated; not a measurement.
{"formula": "Pb5Ga2Cl12", "space_group": "C2/m", "property": "orbital make-up of the electronic states", "method": {"name": "r²SCAN+rVV10, with Löwdin's projections of the states", "program": "our DFT code", "known_error": "In our tests on 61 crystals, our DFT code and VASP agreed within 0.05 eV on a centre and 1 point on a share nine times in ten, but another choice of orbitals often changes a share by 10 to 60% of itself, and typically moves a centre by 0.1 eV, or by 0.3 for an early metal's d and 0.7 for a metal's p."}, "notes": ["Our DFT code projects the states on free atoms' orbitals, made orthogonal by Löwdin's method, and our own script averages over energy, so counts and shares are approximate.", "A shell's centre is the mean energy of the middle 80% of its filled states, over all its element's atoms, and its marks are the means around their 10% and 90% points. Its count includes its share of the bonds, so a formally empty shell has one too.", "Energies are from the valence-band top, and states are counted down to −17 eV. A shell may have gaps between its marks, so its centre is a mean and needn't be a level. Weight in a distant band can pull a mark far out, and the centre too.", "The shares of the highest filled and the lowest empty state are means over any states that are degenerate with them. Those within 0.3 eV can differ, since a flatter band nearby can outweigh that state.", "The rest of the states lies in shells that aren't named, such as most elements' outer s, or in no orbital, as between the atoms.", "These states are calculated without spin–orbit coupling, which would split Pb 6p.", "The remaining notes are on the crystal's structure and ground state.", "Without spin–orbit coupling, the gap in r²SCAN+rVV10 of a compound of Pb, Bi or Po can be far wider than the real one, as it is in PbTe and Bi₂Te₃.", "With spin–orbit coupling a gap in r²SCAN+rVV10 is usually too narrow, so it needn't be nearer the real one than the gap without."], "structure": {"cell": {"a": 16.418, "b": 7.18, "c": 9.299, "beta": 104.49}, "sites": [["Pb", "2a", 0, 0, 0], ["Pb", "4i", 0.3174, 0, 0.1508], ["Pb", "4i", 0.3242, 0, 0.665], ["Ga", "4h", 0, 0.2742, 0.5], ["Cl", "4i", 0.0129, 0, 0.31], ["Cl", "4i", 0.4939, 0, 0.201], ["Cl", "8j", 0.1551, 0.2403, 0.0776], ["Cl", "8j", 0.1773, 0.2474, 0.6031]], "relaxed_in": "r²SCAN+rVV10", "starting_structure": "a calculated one from the Alexandria database"}, "values": {"filled_shells": {"Pb 6s": {"electrons_per_atom": 2.0, "centre_eV": -7.48, "lower_mark_eV": -8.9, "upper_mark_eV": -2.1}, "Pb 6p": {"electrons_per_atom": 1.2, "centre_eV": null, "lower_mark_eV": null, "upper_mark_eV": -3.0}, "Ga 4s": {"electrons_per_atom": 1.8, "centre_eV": -2.94, "lower_mark_eV": -5.9, "upper_mark_eV": -0.1}, "Ga 4p": {"electrons_per_atom": 1.1, "centre_eV": null, "lower_mark_eV": null, "upper_mark_eV": -1.8}, "Cl 3p": {"electrons_per_atom": 5.4, "centre_eV": -3.2, "lower_mark_eV": -4.9, "upper_mark_eV": -2.0}}, "shares_within_0.3_eV_of_the_valence_band_top_percent": {"Ga 4s": 55, "Cl 3p": 38, "Pb 6p": 4, "Pb 6s": 1, "the rest": 2}, "shares_within_0.3_eV_of_the_conduction_band_bottom_percent": {"Pb 6p": 67, "Ga 4p": 11, "Cl 3p": 7, "Ga 4s": 1, "the rest": 13}, "shares_of_the_highest_filled_state_percent": {"Ga 4s": 56, "Cl 3p": 40, "Pb 6p": 2, "the rest": 2}, "shares_of_the_lowest_empty_state_percent": {"Pb 6p": 68, "Ga 4p": 13, "Cl 3p": 4, "the rest": 15}}, "ground_state": {"method": "r²SCAN+rVV10", "program": "our DFT code", "energy_above_hull_meV_per_atom": 111, "magnetic_order": "none"}, "notes_on_the_results": {"notes": ["Part of Pb 6p lies far down, among the s bands, which pull its lower mark down to −15.6 eV, and can pull its centre too, which comes out at −5.65 eV, so neither is given as a value.", "Part of Ga 4p lies far down, among the s bands, which pull its lower mark down to −15.4 eV, and can pull its centre too, which comes out at −5.77 eV, so neither is given as a value."]}, "run_times": {"this_property": ["Our DFT code, r²SCAN+rVV10 single point with density of states (19 atoms, 48 k-points, 486-point k-mesh for the density of states): 85 s on 16 vCPUs (Intel Xeon)."]}}